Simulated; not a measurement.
{"formula": "Ce3RhPt2InPb2", "space_group": "Amm2", "property": "relaxed structure and formation energy", "method": {"name": "r²SCAN", "program": "our DFT code", "known_error": "On alloys and other crystals with few anions or none in our tests, it missed measured formation enthalpies by 0.05 eV per atom and volumes by 1.5% on average. Its competing phases and elements may have used any of our builds. Put on one zero, their energies agreed within 0.13 meV per atom in nine of ten, but about one magnetic run in fifty ended in another state."}, "notes": ["A learned potential took the relaxation's first steps, and DFT finished it. No distortion of lower symmetry was looked for, except any that an order of spins or orbitals brings, so the crystal may be unstable against one.", "The values with spin–orbit coupling rest on a further run, with no atom moved and the spins started along c. All the others leave it out. In our tests on six compounds, our DFT code and VASP differed by 0.01 eV per atom on average in the coupling's effect on the formation energy.", "The hull is built from a list of measured and predicted phases of these elements, in the same method. Most of those were relaxed by a learned potential and then loosely by DFT, which in a few left the potential's cell as it was.", "In our tests the cohesive energies of 22 transition metals missed by 0.4 eV per atom on average, and a compound carries its elements' errors in proportion.", "Without spin–orbit coupling, which lowers free atoms of Tl, Pb, Bi and Po, the cohesive energy is too high.", "The states at the Fermi level are averaged over about 0.1 eV.", "A label such as Ce1 counts that element's sites, in the structure's order.", "Our list of phases has no other structure of this formula, so none was compared.", "r²SCAN leaves the 4f electron of trivalent Ce at the Fermi level, which can make an insulator a metal. A partly filled 4f shell has several states in r²SCAN, and a calculation can end in one that is up to 0.1 eV per atom above the lowest.", "r²SCAN can give a metal moments that are too large, or that the real one lacks, and can choose the wrong order.", "The moment on Ce is the spin alone, without the orbital moment, which opposes the spin and is usually larger."], "values": {"formation_energy_eV_per_atom": -0.941, "energy_above_hull_meV_per_atom": 0, "cohesive_energy_eV_per_atom": 5.02, "band_gap_eV": 0.0, "states_at_fermi_level_per_eV_per_atom": 1.08, "unenhanced_sommerfeld_coefficient_mJ_per_K2_per_mol_of_atoms": 2.54, "density_g_per_cm3": 11.28, "volume_Å3_per_atom": 23.59, "magnetic_order": "ferrimagnetic", "kind_of_order_is_decided_in_this_method": true, "net_moment_μB_per_formula_unit": 0.97, "formation_energy_with_spin_orbit_eV_per_atom": -0.925, "band_gap_with_spin_orbit_eV": 0.0, "states_at_fermi_level_with_spin_orbit_per_eV_per_atom": 1.08, "dimensions_of_bonding": 3, "is_polar": true, "nearest_neighbours_Å": {"Rh–In": 2.78, "Rh–Pb": 2.82, "Pt–In": 2.9, "Ce–Pt": 3.04}, "neighbours": {"Ce1": "4 Pt at 3.07 Å, 1 Rh at 3.25 Å, 2 In at 3.29 Å and 4 Pb at 3.48 Å", "Ce2": "4 Pt (2 at 3.04 and 2 at 3.18 Å), 1 Rh at 3.20 Å, 4 Pb (2 at 3.33 and 2 at 3.44 Å) and 2 In at 3.44 Å", "Rh": "2 In at 2.78 Å, 4 Pb at 2.82 Å and 3 Ce (2 at 3.20 and 1 at 3.25 Å)", "Pt": "1 In at 2.90 Å, 2 Pb at 3.01 and 3.02 Å and 6 Ce (2 at 3.04, 2 at 3.07 and 2 at 3.18 Å)", "In": "2 Rh at 2.78 Å, 2 Pt at 2.90 Å, 6 Ce (2 at 3.29 and 4 at 3.44 Å) and 2 Pb at 3.38 Å", "Pb": "2 Rh at 2.82 Å, 2 Pt at 3.01 and 3.02 Å, 6 Ce (2 at 3.33, 2 at 3.44 and 2 at 3.48 Å), 1 In at 3.38 Å and 1 Pb at 3.42 Å"}, "lowest_mixture_of_other_formulas": [{"formula": "CePtIn", "space_group": "P-62m", "share_of_atoms": 0.333, "formation_energy_eV_per_atom": -1.064, "structure_is_from": "the Materials Project"}, {"formula": "CeRhPb", "space_group": "P-62m", "share_of_atoms": 0.333, "formation_energy_eV_per_atom": -0.741, "structure_is_from": "the Materials Project"}, {"formula": "CePtPb", "space_group": "P-62m", "share_of_atoms": 0.333, "formation_energy_eV_per_atom": -0.952, "structure_is_by_analogy": true}], "energy_above_that_mixture_meV_per_atom": -22}, "structure": {"cell": {"a": 4.022, "b": 13.579, "c": 7.777}, "sites": [["Ce", "2a", 0, 0, 0], ["Ce", "4d", 0, 0.2043, 0.3767], ["Rh", "2a", 0, 0, 0.5817], ["Pt", "4e", 0.5, 0.1626, 0.0919], ["In", "2b", 0.5, 0, 0.3345], ["Pb", "4e", 0.5, 0.1261, 0.7086]], "relaxed_in": "r²SCAN", "before_relaxation": {"source": "a calculated one from the Open Quantum Materials Database", "space_group": "Amm2", "cell": {"a": 4.079, "b": 13.731, "c": 7.9}, "sites": [["Ce", "2a", 0, 0, 0], ["Ce", "4d", 0, 0.2041, 0.3781], ["Rh", "2a", 0, 0, 0.5798], ["Pt", "4e", 0.5, 0.1633, 0.0912], ["In", "2b", 0.5, 0, 0.3343], ["Pb", "4e", 0.5, 0.1252, 0.7088]]}}, "notes_on_the_results": {"notes": ["The formation energy is relative to fcc Ce, fcc Rh, fcc Pt, tetragonal In and fcc Pb."]}, "run_times": {"relaxation_and_ground_state": ["The learned potential PET-MAD, first guess at the structure, which DFT may not use (9 atoms): 10 s on 4 vCPUs (AMD EPYC).", "Our DFT code, r²SCAN single point, 5 runs (9 atoms, spin-polarised): from 90 s (54 k-points) to 5.5 min (168 k-points, light settings) on 4 vCPUs (AMD EPYC), summing to 14 min.", "Our DFT code, r²SCAN single point, 9 runs (spin-polarised): from 66 s (18 atoms, 75 k-points, light settings) to 14 min (9 atoms, 480 k-points) on 16 vCPUs, summing to 44 min.", "Our DFT code, r²SCAN single point, 3 runs (18 atoms, 240 k-points, spin-polarised): 13 to 17 min each on 32 vCPUs (AMD EPYC), summing to 46 min.", "Our DFT code, r²SCAN relaxation, 3 runs (spin-polarised): from 2.8 min (9 atoms, 180 k-points, 7 steps) to 21 min (18 atoms, 90 k-points, 5 steps) on 16 vCPUs, summing to 43 min.", "Our DFT code, r²SCAN relaxation (18 atoms, 240 k-points, spin-polarised, 5 steps): 25 min on 32 vCPUs (AMD EPYC).", "Our DFT code, r²SCAN single point (9 atoms, 168 k-points, light settings): 9 s on 4 vCPUs (AMD EPYC).", "Our DFT code, r²SCAN relaxation, with its SCF unconverged, 2 runs (spin-polarised): 4.7 min (18 atoms, 90 k-points) and 10 min (9 atoms, 480 k-points) on 16 vCPUs.", "Our DFT code, r²SCAN single point, with its SCF unconverged (18 atoms, 240 k-points, spin-polarised): 8.3 min on 16 vCPUs (AMD EPYC).", "Our DFT code, r²SCAN single point with band energies (9 atoms, 480 k-points, bands at 197 k-points, spin-polarised): 2.8 min on 16 vCPUs (AMD EPYC).", "Our DFT code, r²SCAN single point with density of states (9 atoms, 105 k-points, 840-point k-mesh for the density of states, spin-polarised): 2.4 min on 16 vCPUs (Intel Xeon).", "Our DFT code, r²SCAN+SOC single point with density of states (9 atoms, 105 k-points, 840-point k-mesh for the density of states): 22 min on 16 vCPUs (Intel Xeon).", "Together these used 75 vCPU-hours."]}}